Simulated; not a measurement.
{"formula": "Sm2Si2O7", "space_group": "P-1", "property": "Bader charges", "method": {"name": "r²SCAN, with Bader's analysis of the density", "program": "our DFT code", "known_error": "In our tests on ten compounds of lanthanides with 4f in the core, our DFT code's charge on the lanthanide was 0.03 to 0.08 e higher than VASP's, and no other element's differed by more."}, "notes": ["Sites are numbered by element in the order of the structure's list, and are given only where an element's atoms differ by 0.05 e or more.", "A Bader charge is not an oxidation state: in a salt it's usually smaller, and in an alloy it also counts how the atoms share the space.", "Our own script averages the atoms' charges, and gives any maximum of the density on a bond between two like atoms of a non-metal or metalloid to those atoms.", "The remaining notes are on the crystal's structure and ground state.", "Sm is calculated as trivalent, with its 4f electrons held in the core, so their moment and levels are left out. Its PAW file is pslibrary's, regenerated with an added f projector that was set by agreement with VASP.", "Sm's empty 4f level may really lie below the conduction band, and narrow the gap.", "The gap in r²SCAN is usually too narrow, unless a real 4f level lies inside it."], "structure": {"cell": {"a": 5.401, "b": 8.553, "c": 12.894, "alpha": 90.55, "beta": 91.38, "gamma": 92.45}, "sites": [["Sm", "2i", 0.2292, 0.3234, 0.268], ["Sm", "2i", 0.2366, 0.7963, 0.2362], ["Sm", "2i", 0.246, 0.9026, 0.9076], ["Sm", "2i", 0.2594, 0.3958, 0.5865], ["Si", "2i", 0.2098, 0.2554, 0.9808], ["Si", "2i", 0.2167, 0.0052, 0.6787], ["Si", "2i", 0.2895, 0.5027, 0.8201], ["Si", "2i", 0.2923, 0.7464, 0.5268], ["O", "2i", 0.0066, 0.088, 0.263], ["O", "2i", 0.0079, 0.8546, 0.0811], ["O", "2i", 0.0354, 0.6489, 0.5525], ["O", "2i", 0.0384, 0.4705, 0.7469], ["O", "2i", 0.1122, 0.2672, 0.0974], ["O", "2i", 0.1114, 0.1761, 0.6593], ["O", "2i", 0.2422, 0.4305, 0.9338], ["O", "2i", 0.2918, 0.9238, 0.5704], ["O", "2i", 0.365, 0.7407, 0.4066], ["O", "2i", 0.3814, 0.6848, 0.8206], ["O", "2i", 0.4536, 0.0121, 0.7595], ["O", "2i", 0.4565, 0.1562, 0.9687], ["O", "2i", 0.4881, 0.3577, 0.4192], ["O", "2i", 0.4893, 0.5826, 0.2392]], "relaxed_in": "r²SCAN", "starting_structure": "a calculated one from the Materials Project"}, "values": {"mean_charges_e": {"Sm": 2.29, "Si": 3.32, "O": -1.6}, "charges_of_unlike_sites_e": {"Sm1": 2.31, "Sm2": 2.32, "Sm3": 2.27, "Sm4": 2.26, "O1": -1.59, "O2": -1.6, "O3": -1.6, "O4": -1.58, "O5": -1.58, "O6": -1.57, "O7": -1.7, "O8": -1.7, "O9": -1.58, "O10": -1.58, "O11": -1.58, "O12": -1.59, "O13": -1.59, "O14": -1.59}, "mean_basin_volumes_Å3": {"Sm": 15.6, "Si": 2.8, "O": 15.9}}, "ground_state": {"method": "r²SCAN", "program": "our DFT code", "energy_above_hull_meV_per_atom": 0, "magnetic_order_without_4f_moments": "none"}, "run_times": {"this_property": ["Our DFT code, r²SCAN single point with Bader charges (44 atoms, 60 k-points): 43 s on 16 vCPUs (AMD EPYC)."]}}